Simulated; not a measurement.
{"formula": "Ti2RhIn", "space_group": "P4/mmm", "property": "Bader charges", "method": {"name": "r²SCAN, with Bader's analysis of the density", "program": "our DFT code", "known_error": "In our tests on over 100 crystals, our DFT code's and VASP's mean charges of an element differed by 0.01 e in the median, and by about 0.3 e at most, in perchlorates, where our DFT code's match a calculation with all the electrons."}, "notes": ["A Bader charge is not an oxidation state: in a salt it's usually smaller, and in an alloy it also counts how the atoms share the space.", "Our own script averages the atoms' charges, and gives any maximum of the density on a bond between two like atoms of a non-metal or metalloid to those atoms.", "Electrons between the atoms, as in an electride, count as an atom's unless the density has a maximum there.", "The remaining notes are on the crystal's structure and ground state.", "r²SCAN can give a metal moments that are too large, or that the real one lacks, and can choose the wrong order."], "structure": {"cell": {"a": 2.919, "c": 7.999}, "sites": [["Ti", "2g", 0, 0, 0.2141], ["Rh", "1c", 0.5, 0.5, 0], ["In", "1d", 0.5, 0.5, 0.5]], "relaxed_in": "r²SCAN", "starting_structure": "a calculated one from the Alexandria database"}, "values": {"mean_charges_e": {"Ti": 1.17, "Rh": -1.55, "In": -0.79}, "mean_basin_volumes_Å3": {"Ti": 11.7, "Rh": 20.6, "In": 24.2}}, "ground_state": {"method": "r²SCAN", "program": "our DFT code", "energy_above_hull_meV_per_atom": 49, "magnetic_order": "antiferromagnetic"}, "run_times": {"this_property": ["Our DFT code, r²SCAN single point with Bader charges (4 atoms, 3,072 k-points, spin-polarised): 90 s on 4 vCPUs (AMD EPYC)."]}}